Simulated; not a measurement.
{"formula": "Cs2AgBiCl6", "space_group": "Fm-3m", "property": "spin–orbit splittings at the band edges", "method": {"name": "r²SCAN with spin–orbit coupling", "program": "dft", "known_error": "In our tests on 11 semiconductors with no atom heavier than tellurium, r²SCAN's split-off energies were typically 5% under the measured ones (in Carrier and Wei, arXiv:cond-mat/0403409), while its gaps are usually too narrow, and its spin splittings have had only one test against measurement (Sakano et al., arXiv:1205.3005)."}, "notes": ["The bands, and so the gap, were made self-consistent with spin–orbit coupling, with no atom moved.", "The crystal has an inversion, which with time reversal keeps every level twofold, so no band's spins are split.", "The remaining notes are on the crystal's structure and ground state.", "r²SCAN+rVV10 puts Cu's and Ag's filled d levels too high, so such a compound's gap is typically 1 to 2 eV too narrow, and can close.", "With spin–orbit coupling a gap in r²SCAN+rVV10 is usually too narrow, so it needn't be nearer the real one than the gap without."], "structure": {"cell": {"a": 10.719}, "sites": [["Cs", "8c", 0.25, 0.25, 0.25], ["Ag", "4a", 0, 0, 0], ["Bi", "4b", 0.5, 0.5, 0.5], ["Cl", "24e", 0.2486, 0, 0]], "relaxed_in": "r²SCAN+rVV10", "starting_structure": "a measured one from the Crystallography Open Database"}, "values": {"r²SCAN_gap_without_the_coupling_eV": 2.15, "r²SCAN_gap_with_the_coupling_eV": 1.71, "valence_top_at": "X", "conduction_bottom_at": "Γ", "valence_spin_splitting_meV": 0, "valence_spin_splitting_coefficient_α_eV_Å": 0, "conduction_spin_splitting_meV": 0, "conduction_spin_splitting_coefficient_α_eV_Å": 0}, "measured": ["Measured: band gap 2.77 eV (double perovskite).", "Measured: band gap 2.77 eV (elpasolite (double perovskite), powder, indirect)."], "ground_state": {"method": "r²SCAN+rVV10", "program": "dft", "energy_above_hull_meV_per_atom": 0, "magnetic_order": "none"}, "notes_on_the_results": {"notes": ["Without the coupling, the conduction edge at L has three levels within 1.99 eV. With it, the second pair of levels there lies 2.00 eV higher than the first, and the third 2.91 eV higher. The closest fit to one threefold level has a split-off energy of 1.66 eV. That doesn't count as a value, since levels so far apart may be unrelated, and fit by chance.", "Without the coupling, the valence edge isn't a threefold level that lies clear of the other bands, so it gets no split-off energy."]}, "run_times": {"this_property": ["r²SCAN single point, 2 runs (10 atoms): 6 s (3×3×3 k-mesh) and 7 s (5×5×5 k-mesh) on 4 vCPUs (Intel Xeon).", "r²SCAN single point with band energies, 2 runs (10 atoms, 3×3×3 k-mesh): 5 s (bands at 14 k-points) and 8 s (bands at 22 k-points) on 4 vCPUs (Intel Xeon).", "r²SCAN+SOC single point with band energies (10 atoms, 3×3×3 k-mesh, with a search for the band edges over many further k-points): 8 s on 16 vCPUs (AMD EPYC).", "Together these used 3.9 vCPU-minutes."]}}